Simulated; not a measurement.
{"material": "amorphous SiO₂/largely crystalline HfO₂ with an oxide layer of Th, at 3.6×10¹⁴ cations/cm²", "family": "thinner and thicker dipole layers between amorphous silica and largely crystalline hafnia", "design": {"dopant": "Th", "codopant": null, "share": 50, "cations": 4}, "added_cations_1e14_per_cm2": {"Th": 3.63}, "method": "Learned potentials made this structure. NEP89 quenched the two films, and PET-MAD relaxed them, and then, with every mass set to 25 u, melted the middle of the stack at 5000 K, held it at 3200 K for 4.5 ps, cooled it to 1400 K in 9 ps and then to 100 K, and relaxed it. r²SCAN at 500 eV (PAW, Γ point, dipole correction) then relaxed it for up to 12 steps, towards 0.12 eV/Å. Atoms tagged 0 stayed where the potentials put them, and those tagged 2 moved as one body. The undoped stacks' and crystalline oxides' values were calculated beforehand in the DFT code, with the same PAW files. A threshold shift is the vacuum step of a blank, which is the same stack with a layer of HfO₂, less this stack's. The blank's layer has as many cations as this one. What HSE06 adds to the blank is taken from a blank with eight. No cell was tested for whether bonds still join the silica to the hafnia.", "check_against_measurements": "At this dose the method failed its check. With La, Al and Y, mean shifts from the blank were 0.165 V off, where predicting no shift gives 0.166, though the three came out in the measured order. From the stack with no layer, which wasn't the check's zero, they were 0.05 V off. The measured values were interpolated or scaled from other doses, and the other elements and quantities are unchecked at this one. No measured shift was compared for Th.", "limits": "There is no silicon channel, gate metal or fixed charge, and the layer was put at the interface by hand. The potentials have no explicit long-range electrostatics. PET-MAD's energies favour large dipoles more than r²SCAN's do, so it probably exaggerates differences between layers. The slab's free faces can set its gap. The melt's height is fixed by an assumed volume for each oxide, which the added thickness mostly repeats.", "note": "This is one small glass. Its step scatters from glass to glass by 0.6 to 1.2 V, depending on the layer, so only the mean of many is a prediction. A state's shares are as the DFT code divides it among the atoms, and another division would give other shares.", "zero_of_the_shifts": "The blank only adds HfO₂ to HfO₂, which should shift nothing, yet its vacuum step lies 0.21 ± 0.05 V from that of the stack with no layer, for an unknown cause. So the zero of these shifts is unsure by about that much, and those from the blank were mostly more negative than the measured ones.", "threshold_shift_of_all_cells_V": {"mean": -0.391, "standard_error": 0.071, "cells": 128, "mean_from_the_stack_with_no_layer": -0.178}, "r2SCAN": {"vacuum_step_hafnia_less_silica_eV": -0.346, "slab_gap_eV": 3.921, "highest_filled_state_shares": {"O": 0.95, "Si": 0.0, "Hf": 0.05, "Th": 0.0}, "lowest_empty_state_shares": {"O": 0.58, "Si": 0.28, "Hf": 0.01, "Th": 0.13}, "threshold_shift_V": -1.441, "largest_force_left_eV_per_angstrom": 0.051, "dopants": {"Th": {"effective_coordination_number": 4.81, "oxygen_bond_angstrom": 2.288, "share_of_its_oxygens_on_Si": 0.47, "share_of_its_oxygens_on_Hf": 0.68}}, "Si_O_Si_bridges": 42, "oxygens_on_one_Si": 12, "O_O_bonds": 0}, "structure_from_the_learned_potentials": {"cell_angstrom": [10.5, 10.5, 28.0], "elements": "O O O O O Si Si O Si Si Si Si O O O O O O Si O O O Si O Si Si O Si Si O O O O O O Si O O O O Si O O O O Si Si Si O O O Si Si Si O O O O O O O Si O O O Si O O Si Si O O Hf O O O Hf Hf O O O O Hf O O Hf O O Hf O Hf O O O Hf O O O O O Hf Hf O O O O O O O Hf O O O O O O O Hf Hf Hf Hf O O O O O Hf O O Hf Hf O O Hf Hf O O Hf Hf O Hf Hf O O O O O O O Th Th Th O O Th O", "tags": "000111011101001011000011101100111010001100010100101011000010011110001111122112112121112111222211122221122222211211121122211122222212112112111221111111111111", "positions_angstrom": [[0.65, 7.372, 8.535], [7.923, 1.244, 8.764], [8.606, 9.774, 5.751], [3.987, 3.516, 13.387], [3.397, 1.261, 10.383], [7.861, 5.998, 9.803], [7.054, 9.508, 6.193], [7.088, 6.786, 11.014], [8.333, 2.928, 9.153], [5.571, 6.604, 11.529], [3.577, 5.791, 7.126], [4.922, 0.466, 14.07], [9.646, 9.429, 8.058], [1.666, 3.479, 5.199], [9.23, 6.854, 9.846], [0.365, 2.667, 7.297], [0.47, 3.974, 12.039], [2.022, 6.895, 10.725], [6.63, 6.561, 6.929], [2.725, 1.775, 6.82], [2.504, 6.864, 6.526], [7.392, 6.573, 8.373], [4.504, 3.938, 11.909], [1.006, 1.445, 11.221], [9.553, 0.803, 13.588], [6.426, 0.661, 8.501], [5.757, 0.426, 9.929], [10.391, 2.594, 11.431], [10.016, 9.482, 6.49], [9.395, 3.806, 5.426], [9.697, 2.741, 9.967], [7.778, 4.362, 9.986], [4.989, 0.46, 12.431], [0.58, 0.2, 6.307], [0.125, 10.103, 13.191], [1.262, 1.297, 7.31], [8.175, 3.65, 7.739], [7.003, 2.709, 5.5], [9.317, 1.955, 12.482], [4.584, 6.646, 10.232], [0.353, 3.848, 6.15], [1.536, 0.612, 8.739], [5.041, 6.431, 7.217], [5.272, 2.75, 11.144], [3.737, 4.37, 6.38], [1.31, 8.25, 11.32], [5.783, 1.675, 5.809], [3.136, 2.977, 5.815], [10.343, 1.369, 14.9], [4.432, 2.27, 5.082], [10.135, 8.442, 15.448], [7.929, 3.869, 6.152], [3.144, 5.906, 10.102], [1.976, 0.545, 10.317], [6.676, 9.743, 7.766], [6.801, 7.912, 6.024], [5.627, 1.62, 7.443], [6.175, 0.134, 5.367], [0.888, 7.674, 12.801], [0.434, 5.36, 6.767], [0.163, 8.031, 6.074], [9.946, 8.191, 9.185], [2.233, 9.564, 11.007], [5.584, 5.101, 12.134], [3.336, 0.612, 14.458], [0.928, 6.899, 6.98], [2.892, 5.455, 8.557], [7.207, 5.324, 6.042], [4.856, 1.181, 11.029], [4.446, 4.385, 14.739], [3.227, 4.589, 11.09], [10.427, 8.822, 10.603], [10.274, 2.68, 16.467], [1.478, 0.161, 20.905], [10.222, 8.266, 22.915], [6.522, 6.733, 19.178], [6.776, 7.659, 17.435], [3.225, 1.578, 21.389], [5.428, 9.524, 14.571], [8.734, 1.428, 17.179], [6.726, 0.208, 22.86], [1.493, 1.248, 16.99], [10.223, 6.826, 21.392], [5.311, 9.054, 17.644], [6.115, 3.955, 18.018], [7.96, 5.477, 15.345], [4.974, 7.941, 21.102], [3.086, 1.404, 19.255], [1.396, 0.029, 18.806], [3.69, 5.811, 14.421], [4.974, 9.414, 22.49], [8.485, 5.412, 20.906], [3.224, 0.209, 22.862], [8.471, 7.938, 21.104], [2.974, 2.647, 17.529], [3.302, 4.165, 18.779], [8.57, 3.699, 15.991], [6.72, 8.267, 22.918], [4.974, 2.692, 21.098], [6.726, 5.457, 22.861], [4.975, 4.164, 22.489], [1.499, 5.369, 18.776], [0.692, 3.996, 15.111], [10.227, 5.458, 22.865], [3.225, 5.459, 22.863], [3.225, 8.268, 22.916], [8.486, 0.161, 20.906], [1.477, 5.411, 20.906], [10.227, 0.206, 22.863], [10.169, 7.832, 17.577], [0.973, 3.671, 17.797], [8.475, 2.69, 21.103], [3.206, 6.641, 19.222], [3.19, 8.348, 15.507], [3.15, 9.38, 18.957], [1.474, 7.939, 21.105], [4.835, 6.59, 17.06], [3.188, 7.914, 17.534], [3.223, 6.829, 21.391], [6.722, 6.828, 21.392], [1.475, 9.414, 22.491], [3.793, 3.624, 15.995], [8.573, 6.477, 16.953], [10.308, 1.341, 19.287], [4.979, 0.165, 20.905], [10.226, 3.017, 22.913], [8.475, 9.413, 22.491], [6.723, 3.018, 22.914], [1.477, 2.689, 21.102], [1.477, 4.163, 22.49], [8.662, 0.197, 18.783], [3.227, 3.017, 22.915], [1.404, 9.135, 17.224], [5.001, 5.351, 18.763], [6.724, 1.58, 21.39], [10.398, 6.583, 19.195], [6.724, 0.944, 19.082], [8.478, 4.163, 22.49], [4.815, 0.114, 18.793], [10.247, 9.319, 19.003], [4.883, 7.634, 14.637], [10.226, 1.576, 21.389], [4.976, 5.414, 20.904], [1.515, 6.621, 17.19], [8.253, 10.395, 13.864], [8.218, 9.0, 17.692], [9.296, 6.023, 13.973], [5.164, 7.627, 12.668], [6.813, 7.258, 15.266], [1.584, 10.068, 15.114], [9.108, 8.356, 13.594], [6.615, 2.379, 16.588], [5.849, 1.623, 14.689], [6.07, 4.529, 15.02], [1.173, 5.299, 13.632], [4.602, 1.381, 17.27]]}, "structure_after_r2SCAN": {"cell_angstrom": [10.5, 10.5, 28.0], "elements": "O O O O O Si Si O Si Si Si Si O O O O O O Si O O O Si O Si Si O Si Si O O O O O O Si O O O O Si O O O O Si Si Si O O O Si Si Si O O O O O O O Si O O O Si O O Si Si O O Hf O O O Hf Hf O O O O Hf O O Hf O O Hf O Hf O O O Hf O O O O O Hf Hf O O O O O O O Hf O O O O O O O Hf Hf Hf Hf O O O O O Hf O O Hf Hf O O Hf Hf O O Hf Hf O Hf Hf O O O O O O O Th Th Th O O Th O", "tags": "000111011101001011000011101100111010001100010100101011000010011110001111122112112121112111222211122221122222211211121122211122222212112112111221111111111111", "positions_angstrom": [[0.65, 7.372, 8.535], [7.923, 1.244, 8.764], [8.606, 9.774, 5.751], [3.921, 3.529, 13.308], [3.385, 1.29, 10.338], [7.852, 6.002, 9.81], [7.054, 9.508, 6.193], [7.061, 6.811, 11.002], [8.336, 2.931, 9.148], [5.53, 6.635, 11.506], [3.577, 5.791, 7.126], [4.744, 0.511, 14.025], [9.646, 9.429, 8.058], [1.666, 3.479, 5.199], [9.218, 6.871, 9.854], [0.365, 2.667, 7.297], [0.416, 4.045, 11.961], [1.997, 6.937, 10.737], [6.63, 6.561, 6.929], [2.725, 1.775, 6.82], [2.504, 6.864, 6.526], [7.392, 6.573, 8.373], [4.471, 3.953, 11.851], [1.002, 1.51, 11.22], [9.325, 0.883, 13.446], [6.426, 0.661, 8.501], [5.745, 0.427, 9.918], [10.372, 2.657, 11.365], [10.016, 9.482, 6.49], [9.395, 3.806, 5.426], [9.749, 2.775, 9.867], [7.784, 4.368, 9.992], [4.927, 0.462, 12.392], [0.58, 0.2, 6.307], [-0.09, 10.189, 13.077], [1.262, 1.297, 7.31], [8.175, 3.65, 7.739], [7.003, 2.709, 5.5], [9.203, 2.041, 12.326], [4.548, 6.699, 10.207], [0.353, 3.848, 6.15], [1.536, 0.612, 8.739], [5.041, 6.431, 7.217], [5.261, 2.767, 11.101], [3.737, 4.37, 6.38], [1.276, 8.298, 11.327], [5.783, 1.675, 5.809], [3.136, 2.977, 5.815], [10.038, 1.436, 14.794], [4.432, 2.27, 5.082], [9.875, 8.57, 15.322], [7.929, 3.869, 6.152], [3.114, 5.941, 10.096], [1.959, 0.588, 10.321], [6.676, 9.743, 7.766], [6.801, 7.912, 6.024], [5.627, 1.62, 7.443], [6.175, 0.134, 5.367], [0.81, 7.769, 12.798], [0.434, 5.36, 6.767], [0.163, 8.031, 6.074], [9.941, 8.192, 9.176], [2.199, 9.611, 11.03], [5.547, 5.122, 12.075], [3.14, 0.68, 14.306], [0.928, 6.899, 6.98], [2.892, 5.455, 8.557], [7.207, 5.324, 6.042], [4.835, 1.201, 11.002], [4.269, 4.46, 14.634], [3.21, 4.599, 11.02], [10.411, 8.856, 10.57], [10.021, 2.753, 16.385], [1.192, 0.328, 20.767], [9.936, 8.433, 22.777], [6.236, 6.908, 19.045], [6.536, 7.807, 17.308], [2.94, 1.745, 21.251], [5.2, 9.56, 14.557], [8.445, 1.502, 17.03], [6.441, 0.375, 22.722], [1.247, 1.379, 16.841], [9.938, 6.993, 21.254], [5.058, 9.193, 17.548], [5.864, 4.146, 17.935], [7.764, 5.586, 15.274], [4.688, 8.108, 20.964], [2.796, 1.568, 19.125], [1.12, 0.184, 18.673], [3.478, 5.858, 14.261], [4.689, 9.581, 22.352], [8.2, 5.58, 20.768], [2.939, 0.376, 22.724], [8.186, 8.105, 20.966], [2.704, 2.798, 17.416], [3.036, 4.337, 18.633], [8.341, 3.83, 15.961], [6.435, 8.434, 22.78], [4.688, 2.859, 20.96], [6.44, 5.624, 22.723], [4.689, 4.331, 22.351], [1.223, 5.514, 18.644], [0.476, 4.0, 15.025], [9.942, 5.624, 22.727], [2.939, 5.626, 22.725], [2.94, 8.436, 22.778], [8.2, 0.328, 20.768], [1.191, 5.578, 20.768], [9.941, 0.374, 22.725], [9.903, 7.98, 17.451], [0.71, 3.805, 17.694], [8.189, 2.857, 20.965], [2.927, 6.81, 19.077], [2.912, 8.437, 15.361], [2.874, 9.541, 18.822], [1.188, 8.106, 20.967], [4.574, 6.752, 16.873], [2.912, 8.064, 17.411], [2.937, 6.996, 21.253], [6.436, 6.995, 21.254], [1.189, 9.581, 22.353], [3.582, 3.746, 15.892], [8.343, 6.607, 16.87], [10.026, 1.503, 19.126], [4.694, 0.332, 20.767], [9.941, 3.184, 22.775], [8.189, 9.58, 22.353], [6.437, 3.185, 22.776], [1.192, 2.856, 20.963], [1.191, 4.33, 22.352], [8.386, 0.331, 18.662], [2.941, 3.184, 22.777], [1.148, 9.273, 17.098], [4.726, 5.525, 18.632], [6.438, 1.747, 21.252], [10.137, 6.744, 19.058], [6.449, 1.106, 18.934], [8.192, 4.33, 22.352], [4.542, 0.257, 18.669], [9.982, 9.473, 18.874], [4.659, 7.683, 14.604], [9.94, 1.743, 21.251], [4.69, 5.581, 20.766], [1.252, 6.744, 17.043], [8.009, 10.473, 13.612], [7.956, 9.142, 17.569], [9.117, 6.121, 13.912], [5.116, 7.647, 12.648], [6.62, 7.355, 15.172], [1.354, 10.165, 14.983], [8.875, 8.432, 13.454], [6.366, 2.524, 16.54], [5.666, 1.666, 14.655], [5.874, 4.642, 14.947], [0.985, 5.388, 13.619], [4.338, 1.532, 17.165]]}, "run_times": ["melt and quench of 2 cells with the learned potential PET-MAD, 64 runs (156 atoms): 2,173 to 4,870 s each on 4 vCPUs (AMD EPYC, Intel Xeon).", "r²SCAN relaxation, 128 runs (156 atoms): 116 to 802 s each on 16 vCPUs (AMD EPYC, Intel Xeon).", "HSE06 single point, 4 runs (156 atoms): 356 to 681 s each on 16 vCPUs (AMD EPYC, Intel Xeon)."]}